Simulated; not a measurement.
{"formula": "Ag6SbAsS6", "space_group": "R3", "property": "Mössbauer parameters", "of": {"nucleus": "121Sb"}, "method": {"name": "r²SCAN", "program": "dft", "known_error": "In our tests its isomer shifts missed 16 measured ones by 0.5 mm/s on average, and its quadrupole couplings missed 83 measured ones of various elements, three of them Sb's, by 10% in the median."}, "notes": ["The parameters are for atoms at rest. Velocities are for the γ ray of 37.13 keV. The coupling is eQVzz, for the ground level's tabulated quadrupole moment Q of −543 mb (Stone, IAEA, INDC(NDS)-0833, 2021).", "The isomer shift is against InSb, from the density at the nucleus by a straight line that is fitted to the measured shifts of 16 sites. In our tests that line put InSb itself at +0.47 mm/s, and not at zero. How well it ranks similar crystals hasn't been tested.", "Spin–orbit coupling is left out, which can move the gradients at and beside Sb. In our tests it moved some heavy elements' by next to nothing, and Bi's in Bi₂Se₃ by over half.", "The remaining notes are on the crystal's structure and ground state.", "r²SCAN puts Cu's and Ag's filled d levels too high, so such a compound's gap is typically 0.6 to 1.1 eV too narrow, and can close."], "structure": {"cell": {"a": 10.862, "c": 9.166}, "sites": [["Ag", "9b", 0.027, 0.6111, 0], ["Ag", "9b", 0.0453, 0.4046, 0.4709], ["Sb", "3a", 0, 0, 0.1154], ["As", "3a", 0, 0, 0.6011], ["S", "9b", 0.2137, 0.1028, 0.4823], ["S", "9b", 0.2098, 0.7704, 0.648]], "relaxed_in": "r²SCAN", "starting_structure": "a calculated one from the Materials Project"}, "values": {"sites": {"Sb": {"isomer_shift_mm_per_s": -3.9, "quadrupole_coupling_mm_per_s": 10.07, "Vzz_1e21_V_per_m2": -23.0, "asymmetry": 0, "Vzz_axis": "along c"}}}, "ground_state": {"method": "r²SCAN", "program": "dft", "energy_above_hull_meV_per_atom": 7, "magnetic_order": "none"}, "notes_on_the_results": {"notes": ["By Löwdin's projections, Sb's valence shell holds 1.79 s and 2.54 p electrons, of which the p orbital along the axis of Vzz holds 1.02 electrons, and the two across it 0.76 each on average. These counts move charge from anions to cations, so they compare only between sites with like neighbours, and to about 0.03 electron. In our tests such counts followed large changes of a gradient, but not always those of about 10%. In a few test crystals an s electron was worth about −19 mm/s of shift, and a p electron +1."]}, "run_times": {"this_property": ["r²SCAN single point with electric field gradients (14 atoms, 144 k-points): 29 s on 4 vCPUs (AMD EPYC).", "r²SCAN single point (14 atoms, 144 k-points): 46 s on 4 vCPUs (AMD EPYC).", "Together these used 5.0 vCPU-minutes."]}}